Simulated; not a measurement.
{"series": "A molecule breaks one of a surface atom's bonds (the etchant: HCl; the proton's relay: none; the surface: amorphous SiO₂ with 4.1 OH per nm²; the site: 2; the atom's bonds to the solid: 2; the kind of bond: an end group's)", "what_changes": "the atom's end groups", "about": "These values are gathered from the members' own records, and the series may have further members that aren't given here. A pair of members is compared in the methods that have both. The methods disagree on it if two put it in opposite orders, each by more than any stated margin, and it's otherwise too close to tell if one is within that margin. Signs are counted likewise. A percentage is null where the mean size is within the margin. Agreement between methods doesn't show that they're right.", "quantities": [{"quantity": "the barrier from the lowest earlier minimum on the surface to the saddle, in eV", "methods_and_checks": ["Plane-wave PAW DFT on slabs in the DFT code, with no zero-point terms. A learned potential proposed the structures, r²SCAN+rVV10 converged them, and any other method is a single point on those. Where 17 saddles from the same search were set against experiments, mostly for small molecules on silicon and metals, r²SCAN+rVV10's energy from the gas was off by 0.38 eV on average (70% of their mean size), and too low in 16. Against seven measured activation energies of eliminations from silanes, halodisilanes and germanes in the gas, r²SCAN+rVV10 with zero-point terms was off by 0.18 eV on average (8%), and missed our mark on the changes between like reactions (0.28 eV off, or about 100% of their mean size). On those molecules ωB97M-V (7%) and CCSD(T) (5%) met our marks. The highest step of one atom's removal didn't predict the measured activation energies of eight whole etches of Si and SiO₂, and missed our mark. Three of those, all by halogens or their atoms, had a stage for which no path to a stable product was found, and the other five were off by 0.8 eV on average (about 80%). RPBE has no dispersion term, so can put a state that dispersion binds, as it does a large adsorbed molecule, far too high. The methods' agreement is therefore also counted without it. A value “on a cluster” is a hybrid's on the slab, corrected to the named method on a cluster that is cut from it, and so isn't independent of that hybrid's."], "members": [{"member": "(OH)₂, bond to OH", "note": "Its own record lists a doubt.", "r²SCAN+rVV10": 1.04, "CCSD(T) on a cluster": 1.07, "HSE06-D3(BJ)": 1.11, "rev-vdW-DF2": 1.12, "RPBE": 1.31, "ωB97M-V": 0.97}, {"member": "F(OH), bond to OH", "note": "Its own record lists a doubt.", "r²SCAN+rVV10": 0.92, "CCSD(T) on a cluster": 1.06, "HSE06-D3(BJ)": 0.94, "rev-vdW-DF2": 0.93, "RPBE": 1.1, "ωB97M-V": 0.92}], "agreement": {"margin": 0.03, "all methods but CCSD(T) on a cluster and RPBE": {"on_each_member's_sign": {"agree": 2, "disagree": 0}, "on_each_pair's_order": {"agree": 1, "disagree": 0}}, "all methods": {"on_each_member's_sign": {"agree": 2, "disagree": 0}, "on_each_pair's_order": {"agree": 0, "disagree": 0, "too_close_to_tell": 1}}, "HSE06-D3(BJ) against r²SCAN+rVV10": {"on_each_member's_sign": {"agree": 2, "disagree": 0}, "on_each_pair's_order": {"agree": 1, "disagree": 0}, "mean_difference": 0.045, "mean_absolute_difference_as_percent_of_the_mean_size": 4.6, "mean_absolute_difference_in_changes_between_members_as_percent_of_their_mean_size": 41.7}, "rev-vdW-DF2 against r²SCAN+rVV10": {"on_each_member's_sign": {"agree": 2, "disagree": 0}, "on_each_pair's_order": {"agree": 1, "disagree": 0}, "mean_difference": 0.045, "mean_absolute_difference_as_percent_of_the_mean_size": 4.6, "mean_absolute_difference_in_changes_between_members_as_percent_of_their_mean_size": 58.3}, "ωB97M-V against r²SCAN+rVV10": {"on_each_member's_sign": {"agree": 2, "disagree": 0}, "on_each_pair's_order": {"agree": 1, "disagree": 0}, "mean_difference": -0.035, "mean_absolute_difference_as_percent_of_the_mean_size": 3.6, "mean_absolute_difference_in_changes_between_members_as_percent_of_their_mean_size": 58.3}, "CCSD(T) on a cluster against r²SCAN+rVV10": {"on_each_member's_sign": {"agree": 2, "disagree": 0}, "on_each_pair's_order": {"agree": 0, "disagree": 0, "too_close_to_tell": 1}, "mean_difference": 0.085, "mean_absolute_difference_as_percent_of_the_mean_size": 8.7, "mean_absolute_difference_in_changes_between_members_as_percent_of_their_mean_size": 91.7}, "RPBE against r²SCAN+rVV10": {"on_each_member's_sign": {"agree": 2, "disagree": 0}, "on_each_pair's_order": {"agree": 1, "disagree": 0}, "mean_difference": 0.225, "mean_absolute_difference_as_percent_of_the_mean_size": 23.0, "mean_absolute_difference_in_changes_between_members_as_percent_of_their_mean_size": 75.0}}}, {"quantity": "the largest rise on the whole way from the reactants to the products, any desorption included, in eV", "methods_and_checks": ["Plane-wave PAW DFT on slabs in the DFT code, with no zero-point terms. A learned potential proposed the structures, r²SCAN+rVV10 converged them, and any other method is a single point on those. Where 17 saddles from the same search were set against experiments, mostly for small molecules on silicon and metals, r²SCAN+rVV10's energy from the gas was off by 0.38 eV on average (70% of their mean size), and too low in 16. Against seven measured activation energies of eliminations from silanes, halodisilanes and germanes in the gas, r²SCAN+rVV10 with zero-point terms was off by 0.18 eV on average (8%), and missed our mark on the changes between like reactions (0.28 eV off, or about 100% of their mean size). On those molecules ωB97M-V (7%) and CCSD(T) (5%) met our marks. The highest step of one atom's removal didn't predict the measured activation energies of eight whole etches of Si and SiO₂, and missed our mark. Three of those, all by halogens or their atoms, had a stage for which no path to a stable product was found, and the other five were off by 0.8 eV on average (about 80%). RPBE has no dispersion term, so can put a state that dispersion binds, as it does a large adsorbed molecule, far too high. The methods' agreement is therefore also counted without it. A value “on a cluster” is a hybrid's on the slab, corrected to the named method on a cluster that is cut from it, and so isn't independent of that hybrid's."], "members": [{"member": "(OH)₂, bond to OH", "note": "Its own record lists a doubt.", "r²SCAN+rVV10": 1.04, "CCSD(T) on a cluster": 1.07, "HSE06-D3(BJ)": 1.11, "rev-vdW-DF2": 1.12, "RPBE": 1.31, "ωB97M-V": 0.97}, {"member": "F(OH), bond to OH", "note": "Its own record lists a doubt.", "r²SCAN+rVV10": 0.92, "CCSD(T) on a cluster": 1.06, "HSE06-D3(BJ)": 0.94, "rev-vdW-DF2": 0.93, "RPBE": 1.1, "ωB97M-V": 0.92}], "agreement": {"margin": 0.03, "all methods but CCSD(T) on a cluster and RPBE": {"on_each_member's_sign": {"agree": 2, "disagree": 0}, "on_each_pair's_order": {"agree": 1, "disagree": 0}}, "all methods": {"on_each_member's_sign": {"agree": 2, "disagree": 0}, "on_each_pair's_order": {"agree": 0, "disagree": 0, "too_close_to_tell": 1}}, "HSE06-D3(BJ) against r²SCAN+rVV10": {"on_each_member's_sign": {"agree": 2, "disagree": 0}, "on_each_pair's_order": {"agree": 1, "disagree": 0}, "mean_difference": 0.045, "mean_absolute_difference_as_percent_of_the_mean_size": 4.6, "mean_absolute_difference_in_changes_between_members_as_percent_of_their_mean_size": 41.7}, "rev-vdW-DF2 against r²SCAN+rVV10": {"on_each_member's_sign": {"agree": 2, "disagree": 0}, "on_each_pair's_order": {"agree": 1, "disagree": 0}, "mean_difference": 0.045, "mean_absolute_difference_as_percent_of_the_mean_size": 4.6, "mean_absolute_difference_in_changes_between_members_as_percent_of_their_mean_size": 58.3}, "ωB97M-V against r²SCAN+rVV10": {"on_each_member's_sign": {"agree": 2, "disagree": 0}, "on_each_pair's_order": {"agree": 1, "disagree": 0}, "mean_difference": -0.035, "mean_absolute_difference_as_percent_of_the_mean_size": 3.6, "mean_absolute_difference_in_changes_between_members_as_percent_of_their_mean_size": 58.3}, "CCSD(T) on a cluster against r²SCAN+rVV10": {"on_each_member's_sign": {"agree": 2, "disagree": 0}, "on_each_pair's_order": {"agree": 0, "disagree": 0, "too_close_to_tell": 1}, "mean_difference": 0.085, "mean_absolute_difference_as_percent_of_the_mean_size": 8.7, "mean_absolute_difference_in_changes_between_members_as_percent_of_their_mean_size": 91.7}, "RPBE against r²SCAN+rVV10": {"on_each_member's_sign": {"agree": 2, "disagree": 0}, "on_each_pair's_order": {"agree": 1, "disagree": 0}, "mean_difference": 0.225, "mean_absolute_difference_as_percent_of_the_mean_size": 23.0, "mean_absolute_difference_in_changes_between_members_as_percent_of_their_mean_size": 75.0}}}, {"quantity": "the saddle's energy from the gas, in eV", "methods_and_checks": ["Plane-wave PAW DFT on slabs in the DFT code, with no zero-point terms. A learned potential proposed the structures, r²SCAN+rVV10 converged them, and any other method is a single point on those. Where 17 saddles from the same search were set against experiments, mostly for small molecules on silicon and metals, r²SCAN+rVV10's energy from the gas was off by 0.38 eV on average (70% of their mean size), and too low in 16. Against seven measured activation energies of eliminations from silanes, halodisilanes and germanes in the gas, r²SCAN+rVV10 with zero-point terms was off by 0.18 eV on average (8%), and missed our mark on the changes between like reactions (0.28 eV off, or about 100% of their mean size). On those molecules ωB97M-V (7%) and CCSD(T) (5%) met our marks. The highest step of one atom's removal didn't predict the measured activation energies of eight whole etches of Si and SiO₂, and missed our mark. Three of those, all by halogens or their atoms, had a stage for which no path to a stable product was found, and the other five were off by 0.8 eV on average (about 80%). RPBE has no dispersion term, so can put a state that dispersion binds, as it does a large adsorbed molecule, far too high. The methods' agreement is therefore also counted without it. A value “on a cluster” is a hybrid's on the slab, corrected to the named method on a cluster that is cut from it, and so isn't independent of that hybrid's."], "members": [{"member": "(OH)₂, bond to OH", "note": "Its own record lists a doubt.", "r²SCAN+rVV10": 0.51, "CCSD(T) on a cluster": 0.64, "HSE06-D3(BJ)": 0.56, "rev-vdW-DF2": 0.61, "RPBE": 1.16, "ωB97M-V": 0.53}, {"member": "F(OH), bond to OH", "note": "Its own record lists a doubt.", "r²SCAN+rVV10": 0.41, "CCSD(T) on a cluster": 0.66, "HSE06-D3(BJ)": 0.45, "rev-vdW-DF2": 0.46, "RPBE": 0.95, "ωB97M-V": 0.51}], "agreement": {"margin": 0.03, "all methods but CCSD(T) on a cluster and RPBE": {"on_each_member's_sign": {"agree": 2, "disagree": 0}, "on_each_pair's_order": {"agree": 0, "disagree": 0, "too_close_to_tell": 1}}, "all methods": {"on_each_member's_sign": {"agree": 2, "disagree": 0}, "on_each_pair's_order": {"agree": 0, "disagree": 0, "too_close_to_tell": 1}}, "HSE06-D3(BJ) against r²SCAN+rVV10": {"on_each_member's_sign": {"agree": 2, "disagree": 0}, "on_each_pair's_order": {"agree": 1, "disagree": 0}, "mean_difference": 0.045, "mean_absolute_difference_as_percent_of_the_mean_size": 9.8, "mean_absolute_difference_in_changes_between_members_as_percent_of_their_mean_size": 10.0}, "rev-vdW-DF2 against r²SCAN+rVV10": {"on_each_member's_sign": {"agree": 2, "disagree": 0}, "on_each_pair's_order": {"agree": 1, "disagree": 0}, "mean_difference": 0.075, "mean_absolute_difference_as_percent_of_the_mean_size": 16.3, "mean_absolute_difference_in_changes_between_members_as_percent_of_their_mean_size": 50.0}, "ωB97M-V against r²SCAN+rVV10": {"on_each_member's_sign": {"agree": 2, "disagree": 0}, "on_each_pair's_order": {"agree": 0, "disagree": 0, "too_close_to_tell": 1}, "mean_difference": 0.06, "mean_absolute_difference_as_percent_of_the_mean_size": 13.0, "mean_absolute_difference_in_changes_between_members_as_percent_of_their_mean_size": 80.0}, "CCSD(T) on a cluster against r²SCAN+rVV10": {"on_each_member's_sign": {"agree": 2, "disagree": 0}, "on_each_pair's_order": {"agree": 0, "disagree": 0, "too_close_to_tell": 1}, "mean_difference": 0.19, "mean_absolute_difference_as_percent_of_the_mean_size": 41.3, "mean_absolute_difference_in_changes_between_members_as_percent_of_their_mean_size": 120.0}, "RPBE against r²SCAN+rVV10": {"on_each_member's_sign": {"agree": 2, "disagree": 0}, "on_each_pair's_order": {"agree": 1, "disagree": 0}, "mean_difference": 0.595, "mean_absolute_difference_as_percent_of_the_mean_size": 129.3, "mean_absolute_difference_in_changes_between_members_as_percent_of_their_mean_size": 110.0}}}, {"quantity": "the adsorption energy, in eV", "methods_and_checks": ["Plane-wave PAW DFT on slabs in the DFT code, with no zero-point terms. A learned potential proposed the structures, r²SCAN+rVV10 converged them, and any other method is a single point on those. Where 17 saddles from the same search were set against experiments, mostly for small molecules on silicon and metals, r²SCAN+rVV10's energy from the gas was off by 0.38 eV on average (70% of their mean size), and too low in 16. Against seven measured activation energies of eliminations from silanes, halodisilanes and germanes in the gas, r²SCAN+rVV10 with zero-point terms was off by 0.18 eV on average (8%), and missed our mark on the changes between like reactions (0.28 eV off, or about 100% of their mean size). On those molecules ωB97M-V (7%) and CCSD(T) (5%) met our marks. The highest step of one atom's removal didn't predict the measured activation energies of eight whole etches of Si and SiO₂, and missed our mark. Three of those, all by halogens or their atoms, had a stage for which no path to a stable product was found, and the other five were off by 0.8 eV on average (about 80%). RPBE has no dispersion term, so can put a state that dispersion binds, as it does a large adsorbed molecule, far too high. The methods' agreement is therefore also counted without it. A value “on a cluster” is a hybrid's on the slab, corrected to the named method on a cluster that is cut from it, and so isn't independent of that hybrid's."], "members": [{"member": "(OH)₂, bond to OH", "note": "Its own record lists a doubt.", "r²SCAN+rVV10": -0.53, "CCSD(T) on a cluster": -0.43, "HSE06-D3(BJ)": -0.55, "rev-vdW-DF2": -0.51, "RPBE": -0.15, "ωB97M-V": -0.44}, {"member": "F(OH), bond to OH", "note": "Its own record lists a doubt.", "r²SCAN+rVV10": -0.51, "CCSD(T) on a cluster": -0.41, "HSE06-D3(BJ)": -0.49, "rev-vdW-DF2": -0.47, "RPBE": -0.15, "ωB97M-V": -0.41}], "agreement": {"margin": 0.03, "all methods but CCSD(T) on a cluster and RPBE": {"on_each_member's_sign": {"agree": 2, "disagree": 0}, "on_each_pair's_order": {"agree": 0, "disagree": 0, "too_close_to_tell": 1}}, "all methods": {"on_each_member's_sign": {"agree": 2, "disagree": 0}, "on_each_pair's_order": {"agree": 0, "disagree": 0, "too_close_to_tell": 1}}, "HSE06-D3(BJ) against r²SCAN+rVV10": {"on_each_member's_sign": {"agree": 2, "disagree": 0}, "on_each_pair's_order": {"agree": 0, "disagree": 0, "too_close_to_tell": 1}, "mean_difference": 0.0, "mean_absolute_difference_as_percent_of_the_mean_size": 3.8, "mean_absolute_difference_in_changes_between_members_as_percent_of_their_mean_size": null}, "rev-vdW-DF2 against r²SCAN+rVV10": {"on_each_member's_sign": {"agree": 2, "disagree": 0}, "on_each_pair's_order": {"agree": 0, "disagree": 0, "too_close_to_tell": 1}, "mean_difference": 0.03, "mean_absolute_difference_as_percent_of_the_mean_size": 5.8, "mean_absolute_difference_in_changes_between_members_as_percent_of_their_mean_size": null}, "ωB97M-V against r²SCAN+rVV10": {"on_each_member's_sign": {"agree": 2, "disagree": 0}, "on_each_pair's_order": {"agree": 0, "disagree": 0, "too_close_to_tell": 1}, "mean_difference": 0.095, "mean_absolute_difference_as_percent_of_the_mean_size": 18.3, "mean_absolute_difference_in_changes_between_members_as_percent_of_their_mean_size": null}, "CCSD(T) on a cluster against r²SCAN+rVV10": {"on_each_member's_sign": {"agree": 2, "disagree": 0}, "on_each_pair's_order": {"agree": 0, "disagree": 0, "too_close_to_tell": 1}, "mean_difference": 0.1, "mean_absolute_difference_as_percent_of_the_mean_size": 19.2, "mean_absolute_difference_in_changes_between_members_as_percent_of_their_mean_size": null}, "RPBE against r²SCAN+rVV10": {"on_each_member's_sign": {"agree": 2, "disagree": 0}, "on_each_pair's_order": {"agree": 0, "disagree": 0, "too_close_to_tell": 1}, "mean_difference": 0.37, "mean_absolute_difference_as_percent_of_the_mean_size": 71.2, "mean_absolute_difference_in_changes_between_members_as_percent_of_their_mean_size": null}}}, {"quantity": "the reaction energy, in eV", "methods_and_checks": ["Plane-wave PAW DFT on slabs in the DFT code, with no zero-point terms. A learned potential proposed the structures, r²SCAN+rVV10 converged them, and any other method is a single point on those. Where 17 saddles from the same search were set against experiments, mostly for small molecules on silicon and metals, r²SCAN+rVV10's energy from the gas was off by 0.38 eV on average (70% of their mean size), and too low in 16. Against seven measured activation energies of eliminations from silanes, halodisilanes and germanes in the gas, r²SCAN+rVV10 with zero-point terms was off by 0.18 eV on average (8%), and missed our mark on the changes between like reactions (0.28 eV off, or about 100% of their mean size). On those molecules ωB97M-V (7%) and CCSD(T) (5%) met our marks. The highest step of one atom's removal didn't predict the measured activation energies of eight whole etches of Si and SiO₂, and missed our mark. Three of those, all by halogens or their atoms, had a stage for which no path to a stable product was found, and the other five were off by 0.8 eV on average (about 80%). RPBE has no dispersion term, so can put a state that dispersion binds, as it does a large adsorbed molecule, far too high. The methods' agreement is therefore also counted without it. A value “on a cluster” is a hybrid's on the slab, corrected to the named method on a cluster that is cut from it, and so isn't independent of that hybrid's."], "members": [{"member": "(OH)₂, bond to OH", "note": "Its own record lists a doubt.", "r²SCAN+rVV10": 0.34, "CCSD(T) on a cluster": 0.36, "HSE06-D3(BJ)": 0.3, "rev-vdW-DF2": 0.34, "RPBE": 0.34, "ωB97M-V": 0.32}, {"member": "F(OH), bond to OH", "note": "Its own record lists a doubt.", "r²SCAN+rVV10": 0.3, "CCSD(T) on a cluster": 0.33, "HSE06-D3(BJ)": 0.29, "rev-vdW-DF2": 0.32, "RPBE": 0.35, "ωB97M-V": 0.29}], "agreement": {"margin": 0.03, "all methods but CCSD(T) on a cluster and RPBE": {"on_each_member's_sign": {"agree": 2, "disagree": 0}, "on_each_pair's_order": {"agree": 0, "disagree": 0, "too_close_to_tell": 1}}, "all methods": {"on_each_member's_sign": {"agree": 2, "disagree": 0}, "on_each_pair's_order": {"agree": 0, "disagree": 0, "too_close_to_tell": 1}}, "HSE06-D3(BJ) against r²SCAN+rVV10": {"on_each_member's_sign": {"agree": 2, "disagree": 0}, "on_each_pair's_order": {"agree": 0, "disagree": 0, "too_close_to_tell": 1}, "mean_difference": -0.025, "mean_absolute_difference_as_percent_of_the_mean_size": 7.8, "mean_absolute_difference_in_changes_between_members_as_percent_of_their_mean_size": 75.0}, "rev-vdW-DF2 against r²SCAN+rVV10": {"on_each_member's_sign": {"agree": 2, "disagree": 0}, "on_each_pair's_order": {"agree": 0, "disagree": 0, "too_close_to_tell": 1}, "mean_difference": 0.01, "mean_absolute_difference_as_percent_of_the_mean_size": 3.1, "mean_absolute_difference_in_changes_between_members_as_percent_of_their_mean_size": 50.0}, "ωB97M-V against r²SCAN+rVV10": {"on_each_member's_sign": {"agree": 2, "disagree": 0}, "on_each_pair's_order": {"agree": 0, "disagree": 0, "too_close_to_tell": 1}, "mean_difference": -0.015, "mean_absolute_difference_as_percent_of_the_mean_size": 4.7, "mean_absolute_difference_in_changes_between_members_as_percent_of_their_mean_size": 25.0}, "CCSD(T) on a cluster against r²SCAN+rVV10": {"on_each_member's_sign": {"agree": 2, "disagree": 0}, "on_each_pair's_order": {"agree": 0, "disagree": 0, "too_close_to_tell": 1}, "mean_difference": 0.025, "mean_absolute_difference_as_percent_of_the_mean_size": 7.8, "mean_absolute_difference_in_changes_between_members_as_percent_of_their_mean_size": 25.0}, "RPBE against r²SCAN+rVV10": {"on_each_member's_sign": {"agree": 2, "disagree": 0}, "on_each_pair's_order": {"agree": 0, "disagree": 0, "too_close_to_tell": 1}, "mean_difference": 0.025, "mean_absolute_difference_as_percent_of_the_mean_size": 7.8, "mean_absolute_difference_in_changes_between_members_as_percent_of_their_mean_size": 125.0}}}]}